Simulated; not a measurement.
{"formula": "Mo3Te2Se4", "space_group": "P-6m2", "property": "piezoelectric response", "method": {"name": "r²SCAN+rVV10, from the Berry phases and stresses of strained cells, the Born charges and the vibrations at Γ, at 0 K, with the response to a field in r²SCAN", "program": "dft", "known_error": "In our tests of r²SCAN on three crystals like wurtzite, d₃₃ was 2 to 20% from the measured one, and a soft crystal's coefficients, or those whose electrons' and atoms' parts largely cancel, can be much further off."}, "notes": ["The coefficients are the independent ones of one domain, in Voigt's notation, with x along a and y in the plane of a and b. e is for a held strain, and d for a free crystal. Both change sign in the inverted crystal.", "The values leave out spin–orbit coupling.", "The remaining notes are on the crystal's structure and ground state.", "Without spin–orbit coupling, a narrow gap in r²SCAN+rVV10 of a compound of Sb, Te, Hg or Tl can be too wide as well as too narrow."], "caution": "Some of these results are doubtful; see the notes after them.", "values": {"largest_longitudinal_e_C_per_m2": null, "largest_longitudinal_d_pC_per_N": null, "largest_shear_d_pC_per_N": null, "size_of_hydrostatic_d_pC_per_N": null, "largest_longitudinal_g_mV_m_per_N": null, "largest_thickness_coupling_k2_percent": null, "largest_shear_thickness_coupling_k2_percent": null, "largest_clamped_film_e31f_C_per_m2": null, "largest_harvesting_figure_GPa": null, "e_C_per_m2": null, "d_pC_per_N": null}, "structure": {"cell": {"a": 3.379, "c": 20.831}, "sites": [["Mo", "1a", 0, 0, 0], ["Mo", "2h", "1/3", "2/3", 0.3294], ["Te", "2h", "1/3", "2/3", 0.0892], ["Se", "2g", 0, 0, 0.251], ["Se", "2g", 0, 0, 0.4078]], "relaxed_in": "r²SCAN+rVV10", "starting_structure": "a calculated one from the Alexandria database"}, "ground_state": {"method": "r²SCAN+rVV10", "program": "dft", "energy_above_hull_meV_per_atom": 37, "magnetic_order": "none"}, "notes_on_the_results": {"notes": ["No reliable coefficients were found. With the atoms free, the lowest eigenvalue of the elastic constants, which counts a shear's constant twice, is −191.1 GPa, and still −12.1 GPa with the vibrations and strains stiffened by their likely error, so in this method the structure is mechanically unstable. The lowest eigenvalue belongs to the strain ε₄, with x along a and y in the plane of a and b. What the strained cells gave in r²SCAN+rVV10 follows. Those numbers are for a cell that is held in this shape, and don't count as results. Elastic constants, with the atoms free and no field: C₁₁ = 161, C₁₂ = 38.3, C₁₃ = 9.0, C₃₃ = 41.2 and C₄₄ = −95.5 GPa. Piezoelectric stress coefficient, with x along a and y in the plane of a and b: e₂₂ = 0.12 C/m².", "The lowest vibration at Γ, at 6 cm⁻¹, is too near zero to tell whether the crystal would distort."]}, "run_times": {"this_property": ["r²SCAN+rVV10 finite-difference Γ-point phonons with their ground state (9 atoms, 242 k-points): 2.0 min on 16 vCPUs (Intel Xeon).", "r²SCAN DFPT permittivity and Born charges with their ground state (9 atoms, 242 k-points, further k-points of its own for the field's response): 34 s on 16 vCPUs (AMD EPYC).", "r²SCAN+rVV10 single point with Berry-phase polarisation, 3 runs (9 atoms, 588 k-points): 47 to 52 s each on 4 vCPUs (Intel Xeon), summing to 2.5 min.", "r²SCAN+rVV10 single point with Berry-phase polarisation, 2 runs (9 atoms, 588 k-points): 38 to 40 s each on 16 vCPUs (Intel Xeon).", "Together these used 71 vCPU-minutes."]}}